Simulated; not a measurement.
{"formula": "Ta3V8Al", "space_group": "R3m", "property": "electric field gradients and quadrupole couplings", "method": {"name": "r²SCAN", "program": "dft", "known_error": "In our tests on 74 crystals, 83 quadrupole couplings of various elements lay typically 10% from the measured ones, and within 25% four times in five, though small ones can be far off."}, "notes": ["The gradients are for atoms at rest. Vzz is the tensor's principal value of largest size. A coupling is the size of eQVzz/h, for the isotope's tabulated quadrupole moment Q (Stone, IAEA, INDC(NDS)-0833, 2021). A site's number counts its element's sites in the structure's order.", "Spin–orbit coupling is left out, which can move the gradients at and beside Ta. In our tests it moved some heavy elements' by next to nothing, and Bi's in Bi₂Se₃ by over half."], "caution": "Some of these results are doubtful; see the notes after them.", "structure": {"cell": {"a": 4.971, "c": 24.821}, "sites": [["Ta", "3a", 0, 0, 0], ["Ta", "3a", 0, 0, 0.1244], ["Ta", "3a", 0, 0, 0.4992], ["V", "3a", 0, 0, 0.3138], ["V", "3a", 0, 0, 0.8109], ["V", "9b", 0.1651, 0.8349, 0.3953], ["V", "9b", 0.1666, 0.8334, 0.8945], ["Al", "3a", 0, 0, 0.6256]], "relaxed_in": "r²SCAN", "starting_structure": "a calculated one from the Alexandria database"}, "values": {"sites": {"Ta1": {"Vzz_1e21_V_per_m2": -6.72, "asymmetry": 0.0, "isotope": "181Ta", "quadrupole_coupling_size_MHz": 515, "highest_NQR_line_MHz": 110}, "Ta2": {"Vzz_1e21_V_per_m2": -1.29, "asymmetry": 0.0, "isotope": "181Ta", "quadrupole_coupling_size_MHz": 99.2, "highest_NQR_line_MHz": 21.3}, "Ta3": {"Vzz_1e21_V_per_m2": 10.0, "asymmetry": 0.0, "isotope": "181Ta", "quadrupole_coupling_size_MHz": 769, "highest_NQR_line_MHz": 165}, "V1": {"Vzz_1e21_V_per_m2": -0.74, "asymmetry": 0.0, "isotope": "51V", "quadrupole_coupling_size_MHz": 0.925, "highest_NQR_line_MHz": 0.198}, "V2": {"Vzz_1e21_V_per_m2": 2.38, "asymmetry": 0.0, "isotope": "51V", "quadrupole_coupling_size_MHz": 2.99, "highest_NQR_line_MHz": 0.642}, "V3": {"Vzz_1e21_V_per_m2": -2.52, "asymmetry": 0.92, "isotope": "51V", "quadrupole_coupling_size_MHz": 3.17, "highest_NQR_line_MHz": 0.618}, "V4": {"Vzz_1e21_V_per_m2": -3.36, "asymmetry": 0.18, "isotope": "51V", "quadrupole_coupling_size_MHz": 4.23, "highest_NQR_line_MHz": 0.903}, "Al": {"Vzz_1e21_V_per_m2": 0.17, "asymmetry": 0.0, "Vzz_axis": "along c (towards a neighbouring Ta)", "isotope": "27Al", "quadrupole_coupling_size_MHz": 0.609, "highest_NQR_line_MHz": 0.183}}}, "ground_state": {"method": "r²SCAN", "program": "dft", "energy_above_hull_meV_per_atom": 102, "magnetic_order": "none"}, "notes_on_the_results": {"notes": ["By Löwdin's projections, Al's p orbital along the axis of Vzz holds 0.93 electrons, and the two across it 0.94 each on average. These counts move charge from anions to cations, so they compare only between sites with like neighbours, and to about 0.03 electron. In our tests an imbalance of under 0.2 electron followed the gradient poorly.", "At Ta1, Ta2, Ta3, V1, V2, V3 and V4, a coarser mesh of k-points may change the gradient by up to a quarter, or by 0.04 × 10²¹ V/m² where it is small.", "Where the asymmetry is near 1, Vzz's sign and axis say little."]}, "run_times": {"this_property": ["r²SCAN single point with electric field gradients (12 atoms, 1,323 k-points): 40 s on 16 vCPUs (Intel Xeon).", "r²SCAN single point with electric field gradients (12 atoms, 500 k-points): 53 s on 4 vCPUs (Intel Xeon).", "r²SCAN single point (12 atoms, 500 k-points): 62 s on 4 vCPUs (Intel Xeon).", "Together these used 18 vCPU-minutes."]}}